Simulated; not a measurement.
{"step": "CH2CHC* → CHCHC* + H*", "face": "Rh(111)", "about": "Part of a network of reactions for the thermal atomic layer deposition of Rh on itself. The slab was cut from the crystal at rev-vdW-DF2's lattice (a = 3.811 Å), and is 6.6 Å thick, with its lowest 50% of atoms held. In rev-vdW-DF2's tests of this slab with Cl, CO and an adatom, a finer k-mesh than the energies' moved an energy of adsorption by up to 0.01 eV (0.6%), a wider cell (where the site was the same) by 0.04 eV (2.1%), and more held layers by 0.06 eV (3.0%), where the percentages are of those energies' mean size. The clean slab has no moment in rev-vdW-DF2, but r²SCAN+rVV10 has a magnetic state that is 3 meV an atom lower, which isn't used.", "method": "Plane-wave PAW DFT in our DFT code. rev-vdW-DF2 made the structures and vibrations, from starts that learned potentials proposed, and r²SCAN+rVV10, optB88-vdW and RPBE are single points on those structures. optB88-vdW is close kin to rev-vdW-DF2, so their agreement shows little, and RPBE has no dispersion, so it binds large fragments too weakly. A star marks what is adsorbed. Each fragment is alone in its cell on a clean face, where a film that grows is crowded and rough. Energies are electronic, with no zero-point energy unless they say so. The slab is Rh64, with its lowest 32 atoms held, in a cell of 1.01 nm² by 22.5 Å, with a dipole correction. Its k-mesh is 2×2 shifted for structures and 3×3 shifted for energies, which are extrapolated from a Gaussian smearing of 0.2 eV. Each energy had a search for lower electronic states. rev-vdW-DF2's also tested for a magnet, and the other methods have spin only where it found one. Wavenumbers are with the slab held still, so by the reduced mass the stretch of a bond to one of its atoms is too low, by up to about half where that atom is much the lighter. Reactants and products are each at their lowest found, and apart, from runs that aren't among those timed here. Atoms count as bonded within 1.22 times the sum of their covalent radii plus 0.1 Å, and hollows of different stacking aren't told apart.", "search": "The learned potential PET-MAD began 18 scans and 40 guesses with the bonds half made, and refined the lowest, which it also tried at 24 other places. Another learned potential climbed from 32 copies of the lowest tops. DFT tried 2 of the lowest paths, and a lower one may exist. Moves between sites and conformers are taken to be faster than the step. One calculator jumped between all these structures, which is the likely cause of any warning on its trajectory's energy.", "known_errors": ["Against 15 barriers of small molecules on Ru, Rh, Ir and NiAl, derived from measurements (three are those of functionals that match molecular beams, one of them RPBE), the mean absolute error was 0.41 eV (46% of the mean size) in rev-vdW-DF2, 0.50 (55%) in r²SCAN+rVV10, 0.35 (39%) in optB88-vdW and 0.16 (18%) in RPBE. On average rev-vdW-DF2 put the 7 from the gas 0.56 eV (77%) too low, the 5 splittings on the surface 0.29 eV (31%) too low and the 3 recombinations 0.28 eV (22%) too high. In rev-vdW-DF2, 29 differences between them of over 0.2 eV (0.87 on average) were 58% off, and 86% had the right sign. So rev-vdW-DF2 missed our pass mark (0.2 eV and 25%, with differences under 50% off and 85% right in sign). RPBE met it. Trends between faces are barely tested. No measured case had a halogen, a precursor or a large ligand, or was on Mo or a silicide.", "A random 162 steps were searched again on PET-MAD alone, about three times as hard and from another seed. In rev-vdW-DF2 its top was over 0.1 eV lower (about 14% of a typical barrier) in 24, and that much higher in 11. Only 10 of the lower ones were converged saddles that lead to the products, and those were at most 0.5 eV lower.", "As a test of the program alone, VASP made r²SCAN+rVV10 single points on the same structures for 1099 steps of smaller fragments without spin. Its barriers differed from our DFT code's by a mean 0.004 eV (0.6% of their mean size), and by at most 0.03."], "outcome": "The top is a saddle that was converged on DFT's forces, with a negative curvature along its mode. DFT relaxations from its two sides gave the structures before and after it. Those could stop at 0.05 eV/Å, so either may be a shelf and no true minimum.", "top_above_the_reactants_eV": {"rev-vdW-DF2": 0.55, "r²SCAN+rVV10": 0.49, "optB88-vdW": 0.66, "RPBE": 0.68, "range": "0.19 eV, 32% of their mean size (0.17 eV without RPBE)"}, "reaction_energy_eV": {"rev-vdW-DF2": 0.02, "r²SCAN+rVV10": -0.09, "optB88-vdW": 0.13, "RPBE": 0.15, "range": "0.24 eV, of values near zero (0.22 eV without RPBE)", "signs": "differ"}, "rates": {"about": "By transition-state theory, at kT/h over the highest in free energy of the top and the two sides, with no tunnelling, diffusion or count of equivalent paths. Where two fragments meet, a constant is per site, and is to be multiplied by both coverages. The adsorbate's atoms vibrate harmonically on a rigid slab, with imaginary modes and those under 50 cm⁻¹ raised to that, which understates the entropy of what is loosely bound.", "°C": [200, 300, 400], "forward": {"rev-vdW-DF2_zero_point_change_to_the_top_eV": -0.14, "rev-vdW-DF2_prefactor_over_the_top_at_300_°C_per_s": "7.8e+12", "log10_rate_constant_per_s": {"rev-vdW-DF2": [8.4, 9.2, 9.8], "r²SCAN+rVV10": [9.1, 9.8, 10.3], "optB88-vdW": [7.2, 8.2, 9.0], "RPBE": [7.0, 8.1, 8.9], "range": [2.1, 1.7, 1.4], "range_without_RPBE": [1.9, 1.6, 1.3]}}, "backward": {"rev-vdW-DF2_zero_point_change_to_the_top_eV": 0.0, "rev-vdW-DF2_prefactor_over_the_top_at_300_°C_per_s": "1.1e+13", "log10_rate_constant_per_s": {"rev-vdW-DF2": [7.3, 8.4, 9.1], "r²SCAN+rVV10": [6.8, 8.0, 8.8], "optB88-vdW": [7.3, 8.3, 9.1], "RPBE": [7.4, 8.4, 9.1], "range": [0.6, 0.4, 0.3], "range_without_RPBE": [0.5, 0.4, 0.3]}}}, "in_rev-vdW-DF2": {"apart": {"CH2CHC*": "C to 3 Rh; C to 1 Rh (×2)", "CHCHC*": "C to 3 Rh; C to 1 Rh; C to 2 Rh", "H*": "H to 3 Rh"}, "along_the_path": {"before": {"eV_against_the_top_on_the_structures_mesh": -0.41, "parting_C4–H6_Å": 1.1, "bonded": "C to 3 Rh; C to 1 Rh (×2)"}, "top": {"eV_against_the_top_on_the_structures_mesh": 0.0, "parting_C4–H6_Å": 1.58, "bonded": "C to 3 Rh; C to 1 Rh; C to 2 Rh; H to 1 Rh"}, "after": {"eV_against_the_top_on_the_structures_mesh": -0.55, "parting_C4–H6_Å": 2.9, "bonded": "C to 3 Rh; C to 1 Rh; C to 2 Rh; H to 3 Rh"}}, "at_the_top": {"bonds_to_the_slab_Å": {"C1–Rh(s)": [1.94, 1.96, 2.09], "C2–Rh(s)": [2.19], "C4–Rh(s)": [2.04, 2.25], "H6–Rh(s)": [1.62]}, "own_bonds_Å": {"C1–C2": 1.43, "C2–H3": 1.1, "C2–C4": 1.44, "C4–H5": 1.1}, "bader_charge_e": -0.41, "bader_charges_e": {"C1": -0.33, "C2": -0.04, "H3": 0.08, "C4": -0.19, "H5": 0.07, "H6": 0.02}, "work_function_eV": {"clean": 5.43, "with_it": 4.89}, "d_band_centre_of_the_bonded_atoms_when_clean_eV": -1.77, "largest_move_of_a_slab_atom_Å": 0.2, "wavenumbers_cm-1": "791i 210 249 331 427 448 483 513 660 803 901 1043 1130 1190 1297 1854 2998 3040", "structure_Å": "C1 0.00 0.00 1.22; C2 -1.07 -0.29 2.13; H3 -0.95 -0.99 2.97; C4 -2.36 0.21 1.77; H5 -3.19 -0.10 2.42; H6 -2.46 1.79 1.76; Rh(s) -0.03 1.53 0.02; Rh(s) 1.34 -0.92 0.12; Rh(s) -1.46 -0.98 0.10; Rh(s) -2.76 1.45 0.20"}}, "run_times": ["a search for a fragment's poses with the learned potential PET-MAD (70 atoms): 387 s on 16 vCPUs (AMD EPYC).", "a search for a step's saddles with the learned potential PET-MAD (70 atoms): 295 s on 16 vCPUs (AMD EPYC).", "rev-vdW-DF2 search for a saddle and its ends in our DFT code, with the learned potential PET-MAD choosing the steps (70 atoms): 600 s on 16 vCPUs (AMD EPYC).", "rev-vdW-DF2 relaxation of a slab in our DFT code (64 atoms): 27 s on 16 vCPUs (AMD EPYC).", "rev-vdW-DF2 single point on a slab in our DFT code, with a search for lower electronic states, 3 runs (64 to 70 atoms): 21 to 320 s each on 16 vCPUs (AMD EPYC).", "r²SCAN+rVV10 single point on a slab in our DFT code, with a search for lower electronic states, 2 runs (64 to 70 atoms): 103 to 211 s each on 16 vCPUs (AMD EPYC).", "optB88-vdW single point on a slab in our DFT code, with a search for lower electronic states, 2 runs (64 to 70 atoms): 43 to 75 s each on 16 vCPUs (AMD EPYC).", "RPBE single point on a slab in our DFT code, with a search for lower electronic states, 2 runs (64 to 70 atoms): 26 to 41 s each on 16 vCPUs (AMD EPYC).", "searches for saddles and their ends with a learned potential, and not DFT (70 atoms): 6 s on one shared H100.", "rev-vdW-DF2 force constants of an adsorbate by finite differences in our DFT code (70 atoms): 734 s on 16 vCPUs (AMD EPYC)."]}